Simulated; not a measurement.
{"formula": "Al5Si", "space_group": "Cm", "property": "Bader charges", "method": {"name": "r²SCAN, with Bader's analysis of the density", "program": "our DFT code", "known_error": "In our tests on over 100 crystals, our DFT code's and VASP's mean charges of an element differed by 0.01 e in the median, and by about 0.3 e at most, in perchlorates, where our DFT code's match a calculation with all the electrons."}, "notes": ["Sites are numbered by element in the order of the structure's list, and are given only where an element's atoms differ by 0.05 e or more.", "A Bader charge is not an oxidation state: in a salt it's usually smaller, and in an alloy it also counts how the atoms share the space.", "Our own script averages the atoms' charges, and gives any maximum of the density on a bond between two like atoms of a non-metal or metalloid to those atoms.", "Electrons between the atoms, as in an electride, count as an atom's unless the density has a maximum there."], "values": {"mean_charges_e": {"Al": 0.28, "Si": -1.39}, "charges_of_unlike_sites_e": {"Al1": 0.31, "Al2": 0.27, "Al3": 0.32, "Al4": 0.31, "Al5": 0.17}, "mean_basin_volumes_Å3": {"Al": 14.4, "Si": 21.6}}, "structure": {"cell": {"a": 10.447, "b": 2.82, "c": 6.617, "beta": 106.02}, "sites": [["Al", "2a", 0, 0, 0], ["Al", "2a", 0.0498, 0, 0.6126], ["Al", "2a", 0.327, 0, 0.6736], ["Al", "2a", 0.3828, 0, 0.2686], ["Al", "2a", 0.664, 0, 0.3332], ["Si", "2a", 0.7171, 0, 0.9432]], "relaxed_in": "r²SCAN", "starting_structure": "a calculated one from the Alexandria database"}, "ground_state": {"method": "r²SCAN", "program": "our DFT code", "energy_above_hull_meV_per_atom": 132, "magnetic_order": "none"}, "run_times": {"this_property": ["Our DFT code, r²SCAN single point with Bader charges (6 atoms, 972 k-points): 19 s on 4 vCPUs (AMD EPYC)."]}}